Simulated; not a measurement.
{"formula": "Ta9Te8", "space_group": "P1", "property": "relaxed structure and formation energy", "method": {"name": "r²SCAN", "program": "dft", "known_error": "On compounds other than oxides and halides in our tests, it missed measured formation enthalpies by 0.06 eV per atom and volumes by 1.6% on average. Its competing phases and elements may have used any of our builds. Put on one zero, their energies agreed within 0.13 meV per atom in nine of ten, but about one magnetic run in fifty ended in another state."}, "notes": ["A learned potential took the relaxation's first steps, and DFT finished it. No distortion of lower symmetry was looked for, except any that an order of spins or orbitals brings, so the crystal may be unstable against one.", "The values with spin–orbit coupling rest on a further run, with no atom moved. All the others leave it out.", "The hull is built from a list of measured and predicted phases of these elements, in the same method. Most of those were relaxed by a learned potential and then loosely by DFT, which in a few left the potential's cell as it was.", "In our tests the cohesive energies of 22 transition metals missed by 0.4 eV per atom on average, and a compound carries its elements' errors in proportion.", "The states at the Fermi level are averaged over about 0.1 eV.", "A label such as Ta1 counts that element's sites, in the structure's order.", "The formation energy is relative to bcc Ta and trigonal Te.", "Our list of phases has no other structure of this formula, so none was compared."], "values": {"formation_energy_eV_per_atom": -0.286, "energy_above_hull_meV_per_atom": 71, "cohesive_energy_eV_per_atom": 5.57, "band_gap_eV": 0.0, "states_at_fermi_level_per_eV_per_atom": 0.39, "unenhanced_sommerfeld_coefficient_mJ_per_K2_per_mol_of_atoms": 0.93, "density_g_per_cm3": 10.79, "volume_Å3_per_atom": 23.98, "magnetic_order": "none", "formation_energy_with_spin_orbit_eV_per_atom": -0.281, "band_gap_with_spin_orbit_eV": 0.0, "states_at_fermi_level_with_spin_orbit_per_eV_per_atom": 0.4, "dimensions_of_bonding": 3, "is_polar": true, "nearest_neighbours_Å": {"Ta–Ta": 2.64, "Ta–Te": 2.77}, "neighbours": {"Ta1 and Ta6": "5 Te at 2.77 to 2.99 Å and 6 Ta at 2.88 to 3.43 Å", "Ta2": "5 Te at 2.79 to 3.05 Å and 6 Ta (3 at 2.80 to 2.91 and 3 at 3.27 to 3.43 Å)", "Ta3": "5 Ta (4 at 2.78 to 2.83 and 1 at 3.51 Å) and 5 Te at 2.87 to 2.95 Å", "Ta4": "5 Ta (2 at 2.64 to 2.73 and 3 at 3.15 to 3.47 Å) and 5 Te at 2.79 to 2.98 Å", "Ta5": "6 Ta (4 at 2.74 to 2.93 and 2 at 3.47 to 3.51 Å) and 5 Te at 2.82 to 3.09 Å", "Ta7": "6 Ta at 2.78 to 3.35 Å and 5 Te at 2.83 to 3.01 Å", "Ta8": "8 Ta at 2.73 to 3.28 Å and 4 Te at 2.86 to 3.05 Å", "Ta9": "8 Ta at 2.64 to 3.27 Å and 3 Te (1 at 2.85, 1 at 2.93 and 1 at 3.01 Å) [1 more Te at 3.43 Å]", "Te1 and Te2": "5 Ta at 2.80 to 2.98 Å", "Te3 and Te6": "5 Ta at 2.85 to 3.01 Å", "Te4": "5 Ta at 2.77 to 3.09 Å", "Te5": "5 Ta at 2.83 to 2.91 Å", "Te7 and Te8": "6 Ta at 2.79 to 3.05 Å"}, "lowest_mixture_of_other_formulas": [{"formula": "Ta21Te13", "space_group": "P6mm", "share_of_atoms": 0.595, "formation_energy_eV_per_atom": -0.313, "structure_is_from": "the Materials Project"}, {"formula": "Ta2Te3", "space_group": "C2/m", "share_of_atoms": 0.405, "formation_energy_eV_per_atom": -0.421, "structure_is_from": "the Materials Project"}], "energy_above_that_mixture_meV_per_atom": 71}, "structure": {"cell": {"a": 7.668, "b": 7.539, "c": 7.64, "alpha": 105.39, "beta": 105.35, "gamma": 92.44}, "sites": [["Ta", "1a", 0, 0, 0], ["Ta", "1a", 0.0031, 0.04, 0.4405], ["Ta", "1a", 0.1734, 0.4042, 0.6153], ["Ta", "1a", 0.6614, 0.2372, 0.9195], ["Ta", "1a", 0.7065, 0.2511, 0.4831], ["Ta", "1a", 0.8663, 0.6437, 0.0689], ["Ta", "1a", 0.8774, 0.6124, 0.637], ["Ta", "1a", 0.934, 0.33, 0.2536], ["Ta", "1a", 0.959, 0.3189, 0.83], ["Te", "1a", 0.1342, 0.6906, 0.4263], ["Te", "1a", 0.186, 0.6782, 0.9629], ["Te", "1a", 0.2627, 0.1166, 0.8116], ["Te", "1a", 0.288, 0.1605, 0.3201], ["Te", "1a", 0.5646, 0.5199, 0.7417], ["Te", "1a", 0.6101, 0.5094, 0.2481], ["Te", "1a", 0.6844, 0.9648, 0.1238], ["Te", "1a", 0.7285, 0.9491, 0.6381]], "relaxed_in": "r²SCAN", "before_relaxation": {"source": "a guess, made by putting other elements into another crystal's structure, and relaxing or resizing it with learned potentials", "space_group": "P1", "cell": {"a": 7.522, "b": 7.549, "c": 7.677, "alpha": 105.09, "beta": 105.69, "gamma": 91.1}, "sites": [["Ta", "1a", 0, 0, 0], ["Ta", "1a", 0.0053, 0.0346, 0.4497], ["Ta", "1a", 0.1769, 0.3974, 0.6215], ["Ta", "1a", 0.6546, 0.2321, 0.938], ["Ta", "1a", 0.7035, 0.2493, 0.4652], ["Ta", "1a", 0.8689, 0.6414, 0.0781], ["Ta", "1a", 0.8799, 0.6081, 0.627], ["Ta", "1a", 0.9424, 0.327, 0.2541], ["Ta", "1a", 0.9485, 0.3203, 0.8314], ["Te", "1a", 0.1465, 0.6828, 0.4327], ["Te", "1a", 0.1887, 0.6709, 0.9629], ["Te", "1a", 0.2621, 0.1144, 0.819], ["Te", "1a", 0.2921, 0.1508, 0.3235], ["Te", "1a", 0.5771, 0.5123, 0.7476], ["Te", "1a", 0.6064, 0.5174, 0.2499], ["Te", "1a", 0.6825, 0.9583, 0.1278], ["Te", "1a", 0.725, 0.9554, 0.6406]]}}, "notes_on_the_results": {"notes": ["Through its 3 to 5 Te, each Ta shares edges with 3 to 8 Ta, and corners with 3 to 10 Ta (Ta–Te–Ta 54 to 146°).", "No lower state came from starting with parallel or opposed spins."]}, "run_times": {"relaxation_and_ground_state": ["The learned potential PET-MAD, first guess at the structure, which DFT may not use (17 atoms): 16 s on 4 vCPUs (AMD EPYC).", "r²SCAN single point, 14 runs (17 atoms): from 16 s (3×3×3 k-mesh, spin-polarised) to 55 s (96 k-points, spin-polarised, light settings) on 16 vCPUs (AMD EPYC), summing to 8.2 min.", "r²SCAN relaxation (17 atoms, 100 k-points, 8 steps): 70 s on 16 vCPUs (AMD EPYC).", "r²SCAN single point with band energies (17 atoms, 120 k-points, bands at 340 k-points): 2.0 min on 16 vCPUs (AMD EPYC).", "r²SCAN single point with density of states (17 atoms, 48 k-points, 384-point k-mesh for the density of states): 41 s on 16 vCPUs (AMD EPYC).", "r²SCAN+SOC single point with density of states (17 atoms, 48 k-points, 384-point k-mesh for the density of states): 2.5 min on 16 vCPUs (AMD EPYC).", "Together these used 3.9 vCPU-hours."]}}